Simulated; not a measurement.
{"formula": "Cs2MoI4Cl2", "space_group": "P-1", "property": "band gap", "method": {"name": "HSE06, without phonons or spin–orbit coupling", "program": "dft", "known_error": "In our one test on a magnet of a 4d or 5d metal HSE06's gap was about 2 eV wider than the measured one, and in 44 magnetic insulators of 3d metals it missed by 0.7 eV on average."}, "notes": ["The least direct gap is taken within one spin.", "Spin–orbit coupling, which is left out, may narrow or close this gap.", "In our tests on 207 iodides, it took 0.2 eV off the gap in the median, and up to 0.5.", "An atomic sphere holds only a third to three quarters of a 4d or 5d ion's spin.", "Coordinates of k are in the reciprocal axes of the conventional cell.", "The remaining notes are on the crystal's structure and ground state.", "r²SCAN+U+rVV10 can choose the wrong magnetic order, or give one to a crystal that really has none.", "With a U, an order of the d orbitals can distort a crystal far more than it really does."], "caution": "The crystal's structure or ground state is in some doubt; see the notes after the results.", "values": {"band_gap_eV": 0.33, "gap_type": "indirect", "valence_top_at": "zone-boundary point k = (0.5, 0, 0.5)", "conduction_bottom_at": "zone-boundary point k = (0, 0, 0.5)", "least_direct_gap_eV": 0.42, "least_direct_gap_at": "zone-boundary point k = (0, 0, 0.5)", "band_gap_with_spin_orbit_eV": null, "sizes_of_the_largest_moments_within_atomic_spheres_μB": {"Mo": 1.99, "I": 0.23}}, "structure": {"cell": {"a": 6.362, "b": 7.386, "c": 7.797, "alpha": 70.47, "beta": 82.85, "gamma": 81.53}, "sites": [["Cs", "2i", 0.2508, 0.2726, 0.3962], ["Mo", "1a", 0, 0, 0], ["I", "2i", 0.1918, 0.3501, 0.9004], ["I", "2i", 0.2788, 0.8122, 0.2798], ["Cl", "2i", 0.2389, 0.8798, 0.7789]], "relaxed_in": "r²SCAN+U+rVV10 (U = 2.7 eV on Mo)", "starting_structure": "a calculated one from the Alexandria database"}, "ground_state": {"method": "r²SCAN+U+rVV10", "program": "dft", "energy_above_hull_meV_per_atom": 92, "band_gap_eV": 0.38, "band_gap_with_spin_orbit_eV": 0.37, "magnetic_order": "ferromagnetic", "kind_of_order_is_decided_in_this_method": false}, "notes_on_the_results": {"notes": ["Both edges belong to the majority spin.", "HSE06 with spin–orbit coupling isn't set up here for magnets. The change that the coupling makes in r²SCAN+U+rVV10 would leave a gap of 0.33 eV, but what it does to this partly filled shell there needn't hold in HSE06.", "The remaining notes are on the crystal's structure and ground state.", "The crystal's relaxation began in space group C2/m with 9 atoms in the primitive cell, and didn't keep that symmetry.", "The magnetic order is undecided, since the lowest states are too close to rank with confidence.", "The gap depends on the order: in r²SCAN+U+rVV10 and on the same k-points, another state, with opposed spins and no net moment, has a gap that is 0.08 eV wider.", "The gap in r²SCAN+U+rVV10 may be too narrow, but a U on Mo or W can also open a gap in a crystal that is really a metal."]}, "run_times": {"this_property": ["HSE06 single point with band energies, 2 runs (9 atoms, 24 k-points, bands at 8 k-points, spin-polarised): 61 to 64 s each on 16 vCPUs (Intel Xeon).", "PBEsol+U single point, 6 runs (9 atoms, 8 k-points, spin-polarised): 11 to 17 s each on 4 vCPUs (Intel Xeon), summing to 85 s.", "PBEsol+U search for the lowest filling of the orbitals (9 atoms, 8 k-points, spin-polarised, light settings): 11 s on 4 vCPUs (Intel Xeon).", "Together these used 40 vCPU-minutes."]}}